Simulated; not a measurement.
{"formula": "Ca6Ag3Ge5", "space_group": "Cm", "property": "surface energy and work function", "of": {"face": "(0 0 1)", "terminations": ["Ca, with Ag at 0.10 Å and Ge at 1.01 Å beneath it as cut", "CaGe, with CaGe at 2.02 Å, CaGe at 4.07 Å, CaGe at 6.08 Å and Ca at 8.23 Å beneath it as cut"]}, "method": {"name": "r²SCAN on a slab", "program": "dft", "known_error": "In our r²SCAN tests, work functions were 0.2 eV too low on average and up to 0.7 (37 faces of 16 crystals), and five elements' mean surface energies within 21% of measurement; compounds' are untested."}, "notes": ["The surface stress is rough: in our test on one face of a metal, it went from 0.8 to 1.9 N/m with the mesh and the thickness.", "The cut breaks 12.2 Ca–Ge (3.09 to 3.15 Å), 8.1 Ca–Ag (3.21 Å), 4.1 Ag–Ge (2.69 Å) and 4.1 Ca–Ca (3.61 Å) bonds per nm², for the two new faces together.", "The slab's two sides differ, so its energy and stress are their means, and any pair of numbers is in the order of the terminations.", "The slab is bare and stoichiometric. A learned potential (PET-OMat) chose its cut and starting positions, from which r²SCAN relaxed it, with its middle held. A reconstruction may have been missed, and no other thickness was tried."], "values": {"mean_surface_energy_J_per_m2": 0.83, "work_function_eV": [3.22, 3.45], "mean_tensile_surface_stress_averaged_over_directions_N_per_m": 1.0, "outer_atoms_move_out_from_slab_middle_A": [{"Ca": -0.06}, {"Ca": 0.15, "Ge": 0.06}]}, "structure": {"cell": {"a": 10.859, "b": 4.53, "c": 14.351, "beta": 109.88}, "sites": [["Ca", "2a", 0, 0, 0], ["Ca", "2a", 0.064, 0, 0.5397], ["Ca", "2a", 0.1372, 0, 0.3029], ["Ca", "2a", 0.2053, 0, 0.8467], ["Ca", "2a", 0.3414, 0, 0.1498], ["Ca", "2a", 0.8642, 0, 0.6977], ["Ag", "2a", 0.3674, 0, 0.5322], ["Ag", "2a", 0.7206, 0, 0.4649], ["Ag", "2a", 0.8473, 0, 0.3101], ["Ge", "2a", 0.4649, 0, 0.3779], ["Ge", "2a", 0.4987, 0, 0.8494], ["Ge", "2a", 0.5749, 0, 0.6992], ["Ge", "2a", 0.6291, 0, 0.1488], ["Ge", "2a", 0.7089, 0, 0.9992]], "relaxed_in": "r²SCAN", "starting_structure": "a calculated one from the Materials Project", "slab": {"atoms": 14, "thickness_A": 13.5, "surface_cell": {"a": 4.53, "b": 5.88, "gamma": 67.4}}}, "ground_state": {"method": "r²SCAN", "program": "dft", "energy_above_hull_meV_per_atom": 0, "magnetic_order": "none"}, "notes_on_the_results": {"notes": ["Another cut of this face gives 0.78 J/m², as the mean of its two sides."]}, "run_times": {"this_property": ["The learned potential PET-OMat, first guess at the structure, which DFT may not use (14 atoms): 13 s on 4 vCPUs (AMD EPYC).", "The learned potential PET-OMat, screening and relaxations of candidate slabs, 3 runs (at most 112 atoms): from 35 s (1 face) to 4.3 min (15 faces) on 16 vCPUs (Intel Xeon), summing to 5.5 min.", "r²SCAN relaxation in a fixed cell, 4 runs (cell with vacuum): from 28 s (14 atoms, 64 k-points, 4 steps) to 4.9 min (70 atoms, 12 k-points, 6 steps) on 16 vCPUs (Intel Xeon), summing to 7.5 min.", "r²SCAN single point, 7 runs: from 28 s (14 atoms, 144 k-points, cell with vacuum) to 4.0 min (70 atoms, 20 k-points, cell with vacuum) on 16 vCPUs (Intel Xeon), summing to 14 min.", "Together these used 7.1 vCPU-hours.", "These runs were for 4 cuts of its faces together."]}}